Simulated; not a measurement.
{"formula": "GaAs", "space_group": "F-43m", "property": "the gap in a hybrid made for molecules, with unscreened exchange at long range", "method": {"name": "a long-range corrected hybrid, starting from the crystal as relaxed in r²SCAN", "program": "dft", "settings": {"hybrid": "CAM-B3LYP"}, "run_in": "CAM-B3LYP", "as_run": ["The DFT code calculated the crystal as relaxed in r²SCAN, with no atom moved, in CAM-B3LYP, which has 19% exact exchange at short range and 65% at long range, with parameters fitted to molecules."], "in_general": "CAM-B3LYP (Yanai et al., 2004) and LC-ωPBE (Vydrov and Scuseria, 2006) lack a crystal's screening. Spin–orbit coupling and zero-point motion are left out. Allowing for those, in our tests CAM-B3LYP's gaps were 1 to 3 eV too wide in semiconductors and main-group oxides, and LC-ωPBE's 4 to 5, reaching 5 and 7 with partly filled d shells. CAM-B3LYP was within about 1 eV in alkali halides and alkaline-earth fluorides. The DFT code gives the levels and the moments. Our own scripts find the band edges, taking levels between the k-mesh's points from a like hybrid of shorter range."}, "notes": ["The DFT code calculated the crystal as relaxed in r²SCAN, with no atom moved, in CAM-B3LYP, which has 19% exact exchange at short range and 65% at long range, with parameters fitted to molecules."], "values": {"band_gap_by_CAM-B3LYP_in_eV": 3.49}, "structure": {"cell": {"a": 5.666}, "sites": [["Ga", "4a", 0, 0, 0], ["As", "4c", 0.25, 0.25, 0.25]], "relaxed_in": "r²SCAN", "starting_structure": "a measured one from the Crystallography Open Database"}, "notes_on_the_results": {"notes": ["Band gap (CAM-B3LYP): 3.49 eV, direct, at Γ. r²SCAN's own gap is 0.96 eV, and direct."]}, "run_times": {"this_calculation": ["CAM-B3LYP single point (2 atoms, 7×7×7 k-mesh): 13 s on 16 vCPUs (Intel Xeon).", "The DFT code, double-range-separated hybrid single point with band energies (2 atoms, 7×7×7 k-mesh, bands at 1 k-point): 35 s on 16 vCPUs (Intel Xeon).", "Together these used 13 vCPU-minutes."]}}